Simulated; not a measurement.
{"material": "amorphous SiO₂/largely crystalline HfO₂ with an oxide layer of 75% Na and 25% Tb", "family": "dipole layers between amorphous silica and largely crystalline hafnia", "design": {"dopant": "Na", "codopant": "Tb", "share": 25}, "added_cations_1e14_per_cm2": {"Na": 5.44, "Tb": 1.81}, "method": "Learned potentials made this structure. NEP89 quenched the two films, and PET-MAD relaxed them, and then, with every mass set to 25 u, melted the middle of the stack at 5000 K, held it at 3200 K for 4.5 ps, cooled it to 1400 K in 9 ps and then to 100 K, and relaxed it. r²SCAN in our DFT code at 500 eV (PAW, Γ point, dipole correction) then relaxed it for up to 12 steps, towards 0.12 eV/Å. Atoms tagged 0 stayed where the potentials put them, and those tagged 2 moved as one body. The undoped stacks' and crystalline oxides' values were calculated beforehand in our DFT code, with the same PAW files. A threshold shift is the vacuum step of a blank, which is the same stack with a layer of HfO₂, less this stack's. The learned potential is poor for open 4f shells, so it melted Y in place of Tb, and only the DFT relaxation tells the two apart. There Tb is trivalent, with its 4f electrons held in the core, so their levels are left out of the gap.", "check_against_measurements": "This method missed its check: for six elements, differences between mean shifts were 0.32 V off, where 0.25 was allowed and predicting no change gives 0.44. That supports a large change's direction, and not its size. The other quantities are unchecked. No measured shift was compared for Na. No measured shift was compared for Tb.", "limits": "There is no silicon channel, gate metal or fixed charge, and the layer was put at the interface by hand. The potentials have no explicit long-range electrostatics. PET-MAD's energies favour large dipoles more than r²SCAN's do, so it probably exaggerates differences between layers. The slab's free faces can set its gap. The melt's height is fixed by an assumed volume for each oxide, which the added thickness mostly repeats.", "note": "This is one small glass. Its step scatters from glass to glass by 0.6 to 1.2 V, depending on the layer, so only the mean of many is a prediction. A state's shares are as our DFT code divides it among the atoms, and another division would give other shares.", "caution": "Some of these results are doubtful; see the notes after them.", "zero_of_the_shifts": "The blank only adds HfO₂ to HfO₂, which should shift nothing, yet its vacuum step lies 0.26 ± 0.05 V from that of the stack with no layer, for an unknown cause. So the zero of these shifts is unsure by about that much, and those from the blank were mostly more negative than the measured ones.", "threshold_shift_of_all_cells_V": {"mean": -1.317, "standard_error": 0.083, "cells": 126, "mean_from_the_stack_with_no_layer": -1.059}, "r2SCAN": {"vacuum_step_hafnia_less_silica_eV": 0.728, "slab_gap_eV": 3.511, "highest_filled_state_shares": {"O": 0.95, "Si": 0.0, "Hf": 0.05, "Na": 0.0, "Tb": 0.0}, "lowest_empty_state_shares": {"O": 0.7, "Si": 0.21, "Hf": 0.02, "Na": 0.06, "Tb": 0.01}, "threshold_shift_V": -2.586, "largest_force_left_eV_per_angstrom": 0.058, "dopants": {"Na": {"effective_coordination_number": 3.97, "oxygen_bond_angstrom": 2.317, "share_of_its_oxygens_on_Si": 0.48, "share_of_its_oxygens_on_Hf": 0.61}, "Tb": {"effective_coordination_number": 5.81, "oxygen_bond_angstrom": 2.295, "share_of_its_oxygens_on_Si": 0.62, "share_of_its_oxygens_on_Hf": 0.62}}, "Si_O_Si_bridges": 43, "oxygens_on_one_Si": 10, "O_O_bonds": 0}, "structure_from_the_learned_potentials": {"cell_angstrom": [10.5, 10.5, 29.0], "elements": "O O Si O Si O O O O O Si Si O O O O O O O Si O O Si O O O O O Si O O O O Si O Si O Si O O Si O O O Si O O O Si O Si Si Si Si Si O O O O O O O O O Si Si Si Si O Si O Si Hf O O O Hf Hf O O O O O O Hf Hf O O O O O O O O O O O O O O O Hf Hf O O Hf Hf O O Hf Hf O O O Hf O O Hf Hf Hf O Hf O O O O O Hf O O Hf Hf O Hf O O O O Hf Hf O O Hf Hf O O Na Tb O Na O Na Na O O Na Na Tb", "tags": "00010011011110000011101100110101000001010110010010111111110011111000000011221221212122212111122122222211211112222122112211212112221121111212111211111111111111", "positions_angstrom": [[3.497, 2.172, 6.492], [4.709, 10.22, 8.819], [0.591, 2.062, 8.854], [7.44, 2.567, 9.503], [2.102, 1.363, 6.502], [1.678, 7.81, 5.394], [0.983, 2.023, 10.422], [4.544, 5.308, 12.959], [9.574, 1.588, 8.51], [8.592, 0.518, 10.719], [6.083, 3.394, 9.407], [9.947, 5.425, 12.111], [3.013, 3.977, 11.304], [1.025, 2.388, 5.836], [9.637, 4.157, 6.585], [4.038, 8.484, 6.046], [7.383, 0.137, 8.461], [5.687, 0.768, 6.652], [4.507, 8.648, 10.809], [5.206, 5.186, 14.452], [10.188, 5.899, 10.491], [10.448, 8.305, 9.127], [4.2, 10.205, 10.333], [5.656, 3.809, 10.892], [1.365, 6.654, 7.774], [8.922, 6.267, 8.205], [8.302, 7.69, 10.58], [2.289, 7.535, 10.026], [2.509, 8.99, 6.152], [8.737, 9.413, 12.698], [2.26, 10.498, 5.627], [2.594, 10.395, 10.37], [4.19, 7.248, 8.422], [8.236, 1.189, 9.329], [9.948, 6.637, 5.859], [6.011, 10.142, 7.793], [7.526, 5.428, 6.165], [3.914, 7.378, 9.986], [5.747, 3.474, 6.566], [6.837, 9.083, 15.312], [4.978, 2.168, 7.106], [9.504, 6.892, 12.777], [8.74, 4.383, 12.221], [4.911, 2.234, 8.749], [9.001, 5.64, 6.713], [8.063, 6.966, 15.514], [5.216, 6.1, 6.526], [1.629, 1.094, 8.05], [1.632, 0.798, 11.312], [0.963, 3.523, 8.213], [6.843, 7.592, 14.686], [9.429, 7.036, 9.567], [4.228, 1.167, 12.878], [4.413, 4.675, 11.458], [8.376, 7.919, 12.216], [4.471, 6.06, 10.613], [4.521, 2.64, 13.339], [2.536, 1.303, 12.57], [6.573, 4.87, 8.619], [2.074, 9.091, 7.704], [9.268, 1.59, 13.03], [4.852, 0.705, 11.4], [0.419, 10.396, 11.824], [4.659, 10.491, 13.902], [9.362, 0.3, 12.128], [6.244, 4.941, 7.012], [4.938, 7.596, 7.054], [1.471, 7.997, 8.7], [6.199, 8.6, 7.326], [1.042, 6.544, 6.175], [1.518, 5.007, 5.892], [0.704, 3.779, 6.611], [9.597, 4.067, 19.496], [8.017, 5.296, 19.972], [6.301, 6.504, 21.791], [9.801, 3.981, 21.601], [3.433, 3.074, 16.669], [8.05, 5.388, 22.083], [8.046, 9.268, 23.537], [4.529, 1.549, 16.368], [6.3, 3.979, 21.599], [6.004, 5.44, 17.849], [2.8, 6.503, 21.792], [9.543, 0.075, 17.387], [4.55, 5.389, 22.083], [1.049, 0.141, 22.069], [8.053, 6.829, 23.603], [7.911, 0.103, 19.911], [9.799, 1.26, 21.783], [4.598, 10.398, 19.945], [10.242, 7.873, 16.821], [1.012, 4.832, 19.927], [9.66, 5.008, 17.754], [4.548, 9.268, 23.541], [4.55, 6.828, 23.606], [2.964, 4.933, 17.776], [6.297, 9.232, 21.587], [4.548, 4.015, 23.552], [9.8, 6.506, 21.781], [4.548, 1.573, 23.598], [9.8, 9.234, 21.586], [6.301, 7.978, 23.174], [5.914, 0.492, 15.563], [7.933, 2.749, 19.918], [2.8, 9.229, 21.587], [8.154, 3.144, 13.77], [8.153, 1.444, 18.389], [4.599, 2.992, 18.986], [6.733, 0.105, 17.532], [1.049, 5.389, 22.082], [9.8, 7.976, 23.168], [1.051, 4.015, 23.554], [1.049, 1.572, 23.6], [6.646, 4.509, 14.527], [2.8, 7.978, 23.174], [2.799, 1.255, 21.782], [0.804, 4.999, 12.844], [3.001, 9.28, 19.305], [9.8, 2.722, 23.181], [6.299, 2.721, 23.179], [7.14, 1.674, 14.755], [8.617, 8.785, 16.847], [8.048, 4.014, 23.555], [3.998, 4.562, 15.301], [2.798, 3.979, 21.598], [10.02, 2.311, 18.479], [2.59, 7.384, 19.029], [4.548, 0.139, 22.067], [1.045, 6.827, 23.603], [6.299, 1.256, 21.785], [6.342, 9.48, 19.263], [2.839, 3.83, 19.519], [8.049, 1.572, 23.602], [4.289, 6.414, 18.361], [1.974, 2.809, 15.421], [1.215, 10.438, 19.894], [2.096, 2.435, 18.222], [1.048, 9.267, 23.54], [0.893, 0.716, 18.153], [8.049, 0.142, 22.068], [7.741, 8.185, 18.47], [2.374, 10.072, 17.605], [6.339, 3.967, 19.356], [2.8, 2.721, 23.177], [7.189, 3.071, 17.603], [5.416, 6.797, 14.885], [1.647, 4.954, 9.904], [7.835, 4.952, 16.586], [4.478, 5.329, 19.998], [0.964, 6.368, 17.953], [6.984, 7.606, 13.03], [10.262, 6.525, 14.942], [4.625, 8.306, 13.085], [9.198, 3.941, 15.119], [4.869, 8.335, 18.408], [9.403, 7.752, 19.866], [0.213, 3.401, 16.549], [2.492, 3.656, 13.501]]}, "structure_after_r2SCAN": {"cell_angstrom": [10.5, 10.5, 29.0], "elements": "O O Si O Si O O O O O Si Si O O O O O O O Si O O Si O O O O O Si O O O O Si O Si O Si O O Si O O O Si O O O Si O Si Si Si Si Si O O O O O O O O O Si Si Si Si O Si O Si Hf O O O Hf Hf O O O O O O Hf Hf O O O O O O O O O O O O O O O Hf Hf O O Hf Hf O O Hf Hf O O O Hf O O Hf Hf Hf O Hf O O O O O Hf O O Hf Hf O Hf O O O O Hf Hf O O Hf Hf O O Na Tb O Na O Na Na O O Na Na Tb", "tags": "00010011011110000011101100110101000001010110010010111111110011111000000011221221212122212111122122222211211112222122112211212112221121111212111211111111111111", "positions_angstrom": [[3.497, 2.172, 6.492], [4.709, 10.22, 8.819], [0.591, 2.062, 8.854], [7.44, 2.568, 9.485], [2.102, 1.363, 6.502], [1.678, 7.81, 5.394], [0.97, 1.992, 10.418], [4.442, 5.272, 12.936], [9.574, 1.588, 8.51], [8.582, 0.524, 10.718], [6.082, 3.394, 9.412], [9.894, 5.414, 12.112], [2.98, 3.872, 11.262], [1.025, 2.388, 5.836], [9.637, 4.157, 6.585], [4.038, 8.484, 6.046], [7.383, 0.137, 8.461], [5.687, 0.768, 6.652], [4.502, 8.611, 10.806], [5.089, 5.144, 14.438], [10.153, 5.894, 10.491], [10.448, 8.305, 9.127], [4.188, 10.172, 10.334], [5.65, 3.801, 10.89], [1.365, 6.654, 7.774], [8.922, 6.267, 8.205], [8.282, 7.696, 10.572], [2.279, 7.528, 10.022], [2.509, 8.99, 6.152], [8.686, 9.406, 12.685], [2.26, 10.498, 5.627], [2.578, 10.356, 10.374], [4.19, 7.248, 8.422], [8.236, 1.189, 9.329], [9.948, 6.637, 5.859], [6.011, 10.142, 7.793], [7.526, 5.428, 6.165], [3.899, 7.34, 9.99], [5.747, 3.474, 6.566], [6.715, 9.038, 15.275], [4.978, 2.168, 7.106], [9.456, 6.88, 12.784], [8.684, 4.376, 12.215], [4.911, 2.234, 8.749], [9.001, 5.64, 6.713], [7.932, 6.899, 15.492], [5.216, 6.1, 6.526], [1.629, 1.094, 8.05], [1.617, 0.77, 11.316], [0.963, 3.523, 8.213], [6.743, 7.551, 14.652], [9.417, 7.042, 9.575], [4.22, 1.162, 12.855], [4.356, 4.6, 11.453], [8.331, 7.906, 12.218], [4.385, 5.978, 10.574], [4.521, 2.645, 13.27], [2.528, 1.27, 12.563], [6.573, 4.87, 8.619], [2.074, 9.091, 7.704], [9.219, 1.591, 13.036], [4.845, 0.685, 11.378], [0.389, 10.392, 11.839], [4.626, 10.483, 13.874], [9.329, 0.298, 12.143], [6.244, 4.941, 7.012], [4.938, 7.596, 7.054], [1.471, 7.997, 8.7], [6.199, 8.6, 7.326], [1.042, 6.544, 6.175], [1.518, 5.007, 5.892], [0.704, 3.779, 6.611], [9.366, 3.947, 19.519], [7.771, 5.174, 19.954], [6.062, 6.376, 21.802], [9.562, 3.853, 21.612], [3.29, 3.021, 16.716], [7.812, 5.26, 22.094], [7.808, 9.14, 23.548], [4.431, 1.57, 16.245], [6.062, 3.851, 21.61], [5.76, 5.328, 17.847], [2.561, 6.375, 21.804], [9.351, -0.023, 17.386], [4.311, 5.261, 22.094], [0.81, 0.013, 22.08], [7.815, 6.701, 23.614], [7.687, -0.019, 19.92], [9.561, 1.132, 21.794], [4.377, 10.295, 19.951], [10.065, 7.757, 16.882], [0.786, 4.707, 19.932], [9.479, 4.892, 17.778], [4.309, 9.141, 23.552], [4.312, 6.7, 23.617], [2.736, 4.856, 17.775], [6.059, 9.104, 21.598], [4.31, 3.887, 23.563], [9.562, 6.378, 21.792], [4.309, 1.445, 23.609], [9.562, 9.107, 21.596], [6.062, 7.85, 23.185], [5.847, 0.478, 15.572], [7.688, 2.622, 19.95], [2.561, 9.101, 21.598], [8.072, 3.139, 13.79], [7.958, 1.332, 18.424], [4.359, 2.913, 18.878], [6.514, 0.032, 17.542], [0.81, 5.261, 22.093], [9.562, 7.848, 23.179], [0.812, 3.887, 23.565], [0.811, 1.444, 23.611], [6.528, 4.465, 14.506], [2.561, 7.85, 23.185], [2.56, 1.128, 21.793], [0.768, 4.986, 12.805], [2.778, 9.173, 19.324], [9.561, 2.594, 23.192], [6.061, 2.594, 23.19], [7.118, 1.644, 14.798], [8.456, 8.682, 16.864], [7.81, 3.887, 23.566], [3.876, 4.521, 15.284], [2.56, 3.851, 21.609], [9.82, 2.199, 18.531], [2.373, 7.277, 19.065], [4.31, 0.012, 22.078], [0.806, 6.7, 23.614], [6.061, 1.128, 21.796], [6.112, 9.376, 19.287], [2.598, 3.736, 19.533], [7.811, 1.445, 23.613], [4.062, 6.314, 18.384], [1.857, 2.769, 15.416], [0.996, 10.324, 19.894], [1.89, 2.34, 18.2], [0.81, 9.14, 23.551], [0.7, 0.612, 18.161], [7.811, 0.014, 22.079], [7.529, 8.093, 18.457], [2.176, 9.966, 17.608], [6.108, 3.85, 19.369], [2.561, 2.594, 23.188], [7.032, 2.992, 17.625], [5.305, 6.765, 14.829], [1.618, 4.942, 9.972], [7.644, 4.898, 16.653], [4.243, 5.198, 20.005], [0.754, 6.246, 18.025], [6.925, 7.581, 12.998], [10.114, 6.339, 15.033], [4.496, 8.33, 13.15], [9.1, 3.957, 15.118], [4.655, 8.221, 18.438], [9.18, 7.631, 19.874], [0.061, 3.288, 16.58], [2.427, 3.629, 13.529]]}, "notes_on_the_results": {"known_limit": "Where our DFT code holds a lanthanide's 4f shell in the core, it uses pslibrary's PAW files with an added f projector. That projector was set by agreement with VASP, so a repeat in VASP isn't wholly independent. "}, "run_times": ["melt and quench of 2 cells with the learned potential PET-MAD, 64 runs (158 atoms): 2,491 to 6,196 s each on 4 vCPUs (AMD EPYC, Intel Xeon).", "r²SCAN relaxation in our DFT code, 127 runs (158 atoms): 100 to 1,220 s each on 16 vCPUs (AMD EPYC, Intel Xeon).", "HSE06 single point in our DFT code, 4 runs (158 atoms): 748 to 918 s each on 16 vCPUs (Intel Xeon)."]}